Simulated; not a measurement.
{"formula": "Li2ScSbSe4", "space_group": "P2/m", "property": "refractive index and optical absorption", "method": {"name": "r²SCAN by independent particles, moved to HSE06's gap, without excitons, local fields, phonons or spin–orbit coupling", "program": "dft", "known_error": "In our tests on 54 crystals with direct gaps over 1.2 eV, it missed the refractive index measured below the gap by 3% on average, while Abbe numbers were about a quarter too high, and absorption near the edge was often only half the measured."}, "notes": ["If p, d or f levels of Sb form a band edge, spin–orbit coupling mixes them, which can brighten a weak or forbidden transition, though not one that parity forbids, and can shrink the spread between polarisations.", "The onsets share the error of HSE06's gap. In our tests on 150 semiconductors to which it gave 1 to 4 eV, HSE06 missed the measured gap by 0.3 eV on average, and was up to about 1 eV too narrow in ionic ones.", "Coordinates of k are in the reciprocal axes of the conventional cell.", "The remaining notes are on the crystal's structure and ground state.", "The gap in r²SCAN is typically 20 to 30% too narrow, by our tests."], "caution": "Some of these results are doubtful; see the notes after them.", "structure": {"cell": {"a": 6.847, "b": 3.946, "c": 6.925, "beta": 109.7}, "sites": [["Li", "1a", 0, 0, 0], ["Li", "1f", 0, 0.5, 0.5], ["Sc", "1e", 0.5, 0.5, 0], ["Sb", "1g", 0.5, 0, 0.5], ["Se", "2m", 0.2582, 0, 0.761], ["Se", "2n", 0.2493, 0.5, 0.2355]], "relaxed_in": "r²SCAN", "starting_structure": "a calculated one from the Alexandria database"}, "values": {"refractive_index_at_long_wavelengths": 3.1, "electronic_permittivity": 9.62, "refractive_index_at_589_nm": 3.83, "refractive_index_at_589_nm_by_polarisation": {"nearly perpendicular to the bc plane": 3.26, "along b": 3.87, "at 5° from c": 4.28}, "birefringence_at_long_wavelengths": 0.379, "birefringence_at_589_nm": 1.025, "abbe_number": null, "onset_of_direct_absorption_at_1_per_μm_eV": 2.15, "onset_above_band_gap_eV": 0.45, "onset_of_direct_absorption_at_10_per_μm_eV": 2.44, "direct_absorption_at_589_nm_per_μm": 0.25, "efficiency_of_an_ideal_solar_cell_0.5_μm_thick_by_direct_absorption_percent": 15.2}, "ground_state": {"method": "r²SCAN", "program": "dft", "energy_above_hull_meV_per_atom": 18, "magnetic_order": "none"}, "notes_on_the_results": {"notes": ["Every transition is moved up by 0.36 eV, which makes the least direct gap 2.00 eV, as in HSE06. The band gap in HSE06 is 1.70 eV, and without phonons nothing is absorbed between the two.", "The transition across r²SCAN's least direct gap, at the zone-boundary point k = (0.5, 0, −0.5), is forbidden or nearly so: its Kane energy 2|p|²/m is under 0.01 eV. The first transition at that point whose mean Kane energy is 1 eV or more lies 0.56 eV higher.", "Some polarisation reaches 1 per μm at 2.13 eV, and at 2.39 eV all of them do, a spread of 0.26 eV. The first polarisation lies nearly perpendicular to the ab plane and the last nearly perpendicular to the bc plane, 80° apart.", "Up to 9 eV, the mean ε₂, smoothed by 0.1 eV, has peaks of 12 at 2.8 eV and 16 at 4.2 eV.", "Light of 589 nm lies above the direct gap, so the index there is the real part of a complex one, which we haven't tested and which can change fast with the wavelength. The mean index rises by 1.0172 from 656 to 486 nm, for an Abbe number of 2.8, which doesn't count, since the crystal absorbs at or near those wavelengths.", "Sunlight (AM1.5G) offers 22.5 mA/cm² above the band gap of 1.70 eV, of which a film 500 nm thick on a mirror, with no reflection at its front, absorbs 11.9 by direct transitions. With only the radiative loss of a perfect absorber with that gap, a film's efficiency would be 15.2%. With so indirect a gap a real film also absorbs with a phonon's help, as silicon does, and could be far more efficient.", "Spin–orbit coupling, which is left out, narrows the least direct gap by 0.09 eV, and may move the onsets by as much."]}, "run_times": {"this_property": ["HSE06 single point with band energies (8 atoms, 96 k-points, bands at 7 k-points): 13 s on 16 vCPUs (AMD EPYC).", "r²SCAN single point with independent-particle optics (8 atoms, 96 k-points, 24-point k-mesh for the optics, 87 bands, k·p interpolation between the k-points): 59 s on 4 vCPUs (Intel Xeon).", "r²SCAN single point with independent-particle optics (8 atoms, 96 k-points, 1 k-point for the optics, 19 empty bands): 25 s on 4 vCPUs (Intel Xeon).", "Together these used 9.1 vCPU-minutes."]}}